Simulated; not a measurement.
{"formula": "C26H20B2Cl2N4O4", "space_group": "P-1", "property": "relaxed structure and formation energy", "method": {"name": "r²SCAN+rVV10", "program": "dft", "known_error": "On molecular and organic crystals with hydrogen in our tests, none with a Hubbard U, it put 14 formation energies 0.1 eV per atom below their measured enthalpies, and made volumes 5% too small, on average. Its competing phases and elements may have used any of our builds. Put on one zero, their energies agreed within 0.13 meV per atom in nine of ten, but about one magnetic run in fifty ended in another state."}, "notes": ["The hull is built from a list of measured and predicted phases of these elements, in the same method. Most of those were relaxed by a learned potential and then loosely by DFT, which in a few left the potential's cell as it was.", "The formation energy leaves out zero-point energy, which matters with so much hydrogen.", "The cohesive energy is relative to free atoms, and not to free molecules.", "An organic compound can lie far above the hull and still keep, since its bonds change only over high barriers.", "The groups are judged by their atoms' distances, and leave out bonds to metals.", "A label such as C1 counts that element's sites, in the structure's order.", "The formation energy is relative to graphite, H₂ molecules, α-rhombohedral B, O₂ molecules, N₂ molecules and Cl₂ molecules.", "Our list of phases has no other structure of this formula, so none was compared."], "caution": "Some of these results are doubtful; see the notes after them.", "values": {"formation_energy_eV_per_atom": -0.237, "energy_above_hull_meV_per_atom": 270, "cohesive_energy_eV_per_atom": 5.29, "band_gap_eV": 1.29, "gap_is_direct": true, "least_direct_gap_eV": 1.29, "density_g_per_cm3": 1.54, "volume_Å3_per_atom": 10.11, "magnetic_order": "none", "covalent_groups_of_non_metals_per_formula_unit": {"C6H6BClO2": 2, "C14H8N4": 1}, "dimensions_of_bonding": 0, "is_polar": false, "nearest_neighbours_Å": {"H–O": 0.98, "C–H": 1.08, "C–N": 1.33, "B–O": 1.36, "C–C": 1.36, "C–Cl": 1.75}, "neighbours": {"C1, C5, C6, C7, C9, C11, C12 and C13": "1 H at 1.08 to 1.09 Å and 2 C at 1.36 to 1.43 Å (C–C–C 118 to 122°)", "C2": "2 C at 1.39 Å (122° apart) and 1 Cl at 1.75 Å", "C3": "2 N at 1.34 Å and 1 C at 1.44 Å", "C4 and C8": "1 N at 1.33 Å and 2 C at 1.42 to 1.45 Å", "C10": "2 C at 1.40 Å (118° apart) and 1 B at 1.57 Å", "H1, H2, H3, H4, H5, H7, H9 and H10": "1 C at 1.08 to 1.09 Å", "H6 and H8": "1 O at 0.98 Å, facing 1 N at 1.85 to 1.86 Å (O–H···N 176 to 177°)", "B": "2 O at 1.36 and 1.37 Å (124° apart) and 1 C at 1.57 Å", "O1 and O2": "1 H at 0.98 Å and 1 B at 1.36 to 1.37 Å", "N1 and N2": "2 C at 1.33 to 1.34 Å (118° apart)", "Cl": "1 C at 1.75 Å"}, "lowest_mixture_of_other_formulas": [{"formula": "C", "share_of_atoms": 0.431}, {"formula": "NH4Cl", "space_group": "P-43m", "share_of_atoms": 0.207, "formation_energy_eV_per_atom": -0.706, "structure_is_from": "the Materials Project"}, {"formula": "NH4B3O5", "space_group": "C2/c", "share_of_atoms": 0.149, "formation_energy_eV_per_atom": -1.793, "structure_is_from": "the Materials Project"}, {"formula": "CH4", "space_group": "I-43m", "share_of_atoms": 0.086, "formation_energy_eV_per_atom": -0.258, "structure_is_from": "the Materials Project"}, {"formula": "NH3·H2O", "space_group": "Pbca", "share_of_atoms": 0.081, "formation_energy_eV_per_atom": -0.675}, {"formula": "NH3", "space_group": "P2_13", "share_of_atoms": 0.046, "formation_energy_eV_per_atom": -0.365, "structure_is_from": "the Materials Project"}], "energy_above_that_mixture_meV_per_atom": 270}, "structure": {"cell": {"a": 6.608, "b": 9.403, "c": 10.296, "alpha": 111.38, "beta": 92.48, "gamma": 98.26}, "sites": [["C", "2i", 0.0163, 0.1978, 0.1339], ["C", "2i", 0.0407, 0.7252, 0.734], ["C", "2i", 0.0794, 0.0272, 0.5579], ["C", "2i", 0.0875, 0.7752, 0.3229], ["C", "2i", 0.1025, 0.6412, 0.204], ["C", "2i", 0.1263, 0.8399, 0.9816], ["C", "2i", 0.2344, 0.6853, 0.7147], ["C", "2i", 0.2492, 0.8316, 0.4387], ["C", "2i", 0.2701, 0.5703, 0.1981], ["C", "2i", 0.3237, 0.8026, 0.9678], ["C", "2i", 0.3737, 0.7247, 0.8323], ["C", "2i", 0.4199, 0.7537, 0.4286], ["C", "2i", 0.4302, 0.6279, 0.311], ["H", "2i", 0.021, 0.4005, 0.8806], ["H", "2i", 0.0821, 0.8996, 0.0852], ["H", "2i", 0.1683, 0.1682, 0.121], ["H", "2i", 0.2745, 0.6255, 0.6102], ["H", "2i", 0.2841, 0.4691, 0.1067], ["H", "2i", 0.2569, 0.1954, 0.8297], ["H", "2i", 0.4374, 0.4298, 0.6983], ["H", "2i", 0.4468, 0.019, 0.7003], ["H", "2i", 0.4611, 0.2022, 0.484], ["H", "2i", 0.5263, 0.6958, 0.8178], ["B", "2i", 0.4824, 0.8473, 0.0998], ["O", "2i", 0.3483, 0.2234, 0.9163], ["O", "2i", 0.4421, 0.9528, 0.2236], ["N", "2i", 0.072, 0.1521, 0.6733], ["N", "2i", 0.2415, 0.9552, 0.5532], ["Cl", "2i", 0.1384, 0.3248, 0.4119]], "relaxed_in": "r²SCAN+rVV10", "before_relaxation": {"source": "a measured one from the Crystallography Open Database", "space_group": "P-1", "cell": {"a": 6.757, "b": 9.783, "c": 10.546, "alpha": 112.76, "beta": 94.01, "gamma": 96.9}, "sites": [["C", "2i", 0.0143, 0.1989, 0.136], ["C", "2i", 0.0385, 0.7265, 0.7343], ["C", "2i", 0.0787, 0.0274, 0.557], ["C", "2i", 0.0833, 0.778, 0.3259], ["C", "2i", 0.097, 0.6449, 0.2085], ["C", "2i", 0.1269, 0.837, 0.9778], ["C", "2i", 0.2264, 0.6871, 0.7156], ["C", "2i", 0.244, 0.8344, 0.4405], ["C", "2i", 0.2585, 0.5751, 0.2042], ["C", "2i", 0.3188, 0.8001, 0.965], ["C", "2i", 0.3648, 0.7243, 0.8314], ["C", "2i", 0.4106, 0.7562, 0.431], ["C", "2i", 0.4178, 0.6321, 0.3165], ["H", "2i", 0.0058, 0.3941, 0.8653], ["H", "2i", 0.0924, 0.8876, 0.066], ["H", "2i", 0.1421, 0.1733, 0.1251], ["H", "2i", 0.2596, 0.6365, 0.6271], ["H", "2i", 0.2662, 0.4887, 0.1269], ["H", "2i", 0.282, 0.203, 0.852], ["H", "2i", 0.4715, 0.4171, 0.6893], ["H", "2i", 0.477, 0.032, 0.727], ["H", "2i", 0.4853, 0.2094, 0.4962], ["H", "2i", 0.4921, 0.6979, 0.8197], ["B", "2i", 0.4783, 0.844, 0.0961], ["O", "2i", 0.3563, 0.2238, 0.9206], ["O", "2i", 0.4391, 0.9455, 0.218], ["N", "2i", 0.074, 0.1512, 0.6718], ["N", "2i", 0.2393, 0.957, 0.5536], ["Cl", "2i", 0.139, 0.3195, 0.4107]]}}, "measured": ["Measured at an unlisted temperature: a = 6.757 Å, b = 9.783 Å, c = 10.546 Å, α = 112.76°, β = 94.01° and γ = 96.90° (Georgiou et al., Journal of the American Chemical Society, 2017; COD 4125526). The relaxed volume is 7.4% smaller. In the measured cell, the relaxed fractional coordinates put every atom but H within 0.11 Å of its measured place, and every H within 0.31 Å. A measured place of H is often rough, above all where it was found with X-rays, which hardly see H and put it too near the atom that it is bonded to."], "notes_on_the_results": {"notes": ["DFT reaches this structure both by itself and after a learned potential has taken the relaxation's first steps. No distortion of lower symmetry was looked for, except any that an order of spins or orbitals brings, so the crystal may be unstable against one.", "Its volume ends 7% smaller than in the measured structure from which it began. The calculation leaves out thermal and zero-point expansion.", "The strongest bonds, judged by their lengths, form separate C₁₄H₈N₄ and C₆H₆BO₂Cl groups, and the shortest contact between those is H–N at 1.85 Å. Between atoms other than H it is O–N at 2.83 Å.", "No moments survive from a start with parallel spins.", "The band gap is direct, at the zone-boundary point k = (0.5, 0, −0.5). Here k is in the reciprocal axes of the conventional cell.", "In our tests on crystals of molecules, so narrow a gap in r²SCAN+rVV10 was typically 25 to 40% narrower than HSE06's, which may itself be too narrow."]}, "run_times": {"relaxation_and_ground_state": ["The learned potential PET-MAD, first guess at the structure, which DFT may not use (58 atoms): 44 s on 4 vCPUs (AMD EPYC).", "r²SCAN+rVV10 single point, 2 runs (58 atoms, 16 k-points, spin-polarised): 17 s each on 16 vCPUs.", "r²SCAN+rVV10 relaxation, 5 runs (58 atoms): from 19 s (12 k-points, 9 steps) to 64 s (16 k-points, 13 steps) on 16 vCPUs, summing to 2.9 min.", "r²SCAN+rVV10 single point with band energies, 2 runs (58 atoms, 24 k-points): 12 s (bands at 14 k-points) and 23 s (bands at 54 k-points) on 16 vCPUs (AMD EPYC).", "Together these used 67 vCPU-minutes."]}}